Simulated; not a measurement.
{"formula": "Nb5N6", "space_group": "P6_3/mcm", "property": "electron–phonon coupling and superconductivity", "method": {"name": "Harmonic phonons and their coupling to the electrons by linear response in r²SCAN, without spin–orbit coupling, and then the isotropic Eliashberg equations, with an assumed μ* of 0.13, the conventional value (arXiv:cond-mat/9604124), which we take at the phonons' root mean square energy", "program": "dft", "known_error": "In our tests on 39 superconductors it gave 0.3 to 5.5 times the measured transition temperature, and typically 1.3 times, on 20 its λ was typically 1.5 times the value inferred from experiment, and a few metals that hardly superconduct, or don't, got transitions of up to 12 K."}, "notes": ["The mesh of phonons stands for a supercell 16 Å wide. The electrons' smearing of 0.4 eV, with which the phonons were calculated, can hide a weak charge-density wave. For the sums over the Fermi surface, the phonons and their coupling were interpolated onto a much denser mesh.", "Our own script gets the gap at 0 K, which is Δ and not 2Δ, from the isotropic transition by Mitrović's fit, the coherence length from that gap, and the penetration depth from λ and the plasma energy, as means over directions for a crystal without defects."], "caution": "Some of these results are doubtful; see the notes after them.", "structure": {"cell": {"a": 5.21, "c": 10.405}, "sites": [["Nb", "4d", "1/3", "2/3", 0], ["Nb", "6g", 0.3244, 0, 0.25], ["N", "12k", 0.3414, 0, 0.6221]], "relaxed_in": "r²SCAN", "starting_structure": "a measured one from the Crystallography Open Database"}, "values": {"electron_phonon_coupling_lambda": 1.17, "lambda_by_the_element_that_moves": {"Nb": 0.87, "N": 0.3}, "three_lowest_branches_share_of_lambda_percent": 8, "most_strongly_coupled_share_of_the_zone_that_gives_half_of_lambda_percent": 48, "superconducting_temperature_K": 23, "superconducting_temperature_at_other_mu_star_K": {"0.10": 27, "0.16": 19}, "superconducting_temperature_anisotropic_K": 23, "superconducting_temperature_by_mcmillans_formula_K": 23, "superconducting_temperature_by_allen_and_dynes_formula_K": 25, "superconducting_gap_meV": 3.9, "gap_spread_percent": 15, "london_penetration_depth_nm": 100, "coherence_length_nm": 6.9, "sommerfeld_coefficient_with_phonon_enhancement_mJ_per_K2_per_mol_of_formula_units": 24, "states_of_both_spins_at_fermi_level_per_eV_per_atom": 0.43, "plasma_energy_eV": 2.8, "root_mean_square_fermi_speed_1e6_m_per_s": 0.28, "coupling_weighted_logarithmic_mean_phonon_energy_meV": 26, "coupling_weighted_root_mean_square_phonon_energy_meV": 37, "lambda_times_mean_square_phonon_energy_meV2": 1600, "phonon_energy_below_which_half_of_lambda_lies_meV": 22, "highest_phonon_energy_meV": 84}, "ground_state": {"method": "r²SCAN", "program": "dft", "energy_above_hull_meV_per_atom": 0, "magnetic_order": "none"}, "notes_on_the_results": {"notes": ["The anisotropic transition temperature is from equations that let the gap vary over the Fermi surface, and follow the density of states away from the Fermi level. At a quarter of that temperature, the middle 90% of the states at the Fermi level have gaps of 3.75 to 4.36 meV, a spread of 15% of their mean.", "With an eighth of the points on the mesh for the Fermi surface, λ comes out 13% higher, and the transition 4.3 K higher. That is usually mostly the coarser mesh's own error, and no error bar. The full mesh's density of states is within 3% of the converged one. The phonons' own mesh wasn't refined. At q = (0.5, 0, 0) and q = (0.5, 0, 0.5) in the reciprocal axes of the cell that is given, where a distortion would double the primitive cell, the phonons are merely interpolated, so an instability there could be missed.", "The Fermi level lies on a narrow peak, where the density of states is 26% above its mean over about 0.2 eV either way. The smeared phonons don't feel that peak, and scattering would wash it out, so λ may be too high."]}, "run_times": {"this_property": ["r²SCAN single point, 2 runs (22 atoms): 8 s (75 k-points) and 29 s (500 k-points) on 4 vCPUs (Intel Xeon 6975P-C).", "r²SCAN relaxation (22 atoms, 196 k-points, 2 steps): 12 s on 4 vCPUs (AMD EPYC 9R45).", "r²SCAN DFPT electron–phonon coupling with its ground state, Boltzmann resistivity and Eliashberg equations (22 atoms, 144 k-points, 18-point q-mesh, 3,888-point fine k- and q-mesh): 19 h on 60 vCPUs (Intel Xeon).", "Together these used 1162 vCPU-hours."]}}